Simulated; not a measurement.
{"formula": "LaRh3SnB", "space_group": "Cmcm", "property": "electric field gradients and quadrupole couplings", "method": {"name": "r²SCAN", "program": "dft", "known_error": "In our tests on 74 crystals, 83 quadrupole couplings of various elements lay typically 10% from the measured ones, and within 25% four times in five, though small ones can be far off."}, "notes": ["The gradients are for atoms at rest. Vzz is the tensor's principal value of largest size. A coupling is the size of eQVzz/h, for the isotope's tabulated quadrupole moment Q (Stone, IAEA, INDC(NDS)-0833, 2021). A site's number counts its element's sites in the structure's order.", "Spin–orbit coupling is left out, which can move the gradients at and beside Sn. In our tests it moved some heavy elements' by next to nothing, and Bi's in Bi₂Se₃ by over half."], "caution": "Some of these results are doubtful; see the notes after them.", "values": {"sites": {"La": {"Vzz_1e21_V_per_m2": 6.52, "asymmetry": 0.02, "isotope": "139La", "quadrupole_coupling_size_MHz": 32.5, "highest_NQR_line_MHz": 6.96}, "Rh1": {"Vzz_1e21_V_per_m2": -13.1, "asymmetry": 0.04}, "Rh2": {"Vzz_1e21_V_per_m2": 1.16, "asymmetry": 0.88}, "Sn": {"Vzz_1e21_V_per_m2": -17.2, "asymmetry": 0.08}, "B": {"Vzz_1e21_V_per_m2": 0.63, "asymmetry": 0.06, "Vzz_axis": "along b (towards a neighbouring Rh)", "isotope": "11B", "quadrupole_coupling_size_MHz": 0.619, "highest_NQR_line_MHz": 0.31}}}, "structure": {"cell": {"a": 5.896, "b": 12.789, "c": 5.891}, "sites": [["La", "4c", 0, 0.2478, 0.25], ["Rh", "4c", 0, 0.6827, 0.25], ["Rh", "8e", 0.2639, 0, 0], ["Sn", "4c", 0, 0.8826, 0.25], ["B", "4c", 0, 0.5219, 0.25]], "relaxed_in": "r²SCAN", "starting_structure": "a calculated one from the Alexandria database"}, "ground_state": {"method": "r²SCAN", "program": "dft", "energy_above_hull_meV_per_atom": 86, "magnetic_order": "none"}, "notes_on_the_results": {"notes": ["By Löwdin's projections, B's p orbital along the axis of Vzz holds 0.78 electrons, and the two across it 0.83 each on average. These counts move charge from anions to cations, so they compare only between sites with like neighbours, and to about 0.03 electron. In our tests an imbalance of under 0.2 electron followed the gradient poorly.", "At La, Rh1, Rh2 and Sn, a coarser mesh of k-points may change the gradient by up to a quarter, or by 0.04 × 10²¹ V/m² where it is small.", "Where the asymmetry is near 1, Vzz's sign and axis say little."]}, "run_times": {"this_property": ["r²SCAN single point with electric field gradients, 2 runs (12 atoms): 10 s (864 k-points) and 15 s (420 k-points) on 16 vCPUs.", "r²SCAN single point (12 atoms, 420 k-points): 12 s on 16 vCPUs (AMD EPYC).", "Together these used 9.9 vCPU-minutes."]}}